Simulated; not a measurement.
{"formula": "Sm2(SeO3)3", "space_group": "P-1", "property": "refractive index and optical absorption", "method": {"name": "r²SCAN by independent particles, moved to HSE06's gap, without excitons, local fields, phonons or spin–orbit coupling", "program": "our DFT code"}, "notes": ["Local fields, which are strong in a molecule or a molecular ion, would lower the index most along its bonds, and can halve the birefringence. The 4f electrons of Sm are held in the core, so every transition from or to them is missing, and the real crystal can absorb light below these onsets.", "Coordinates of k are in the reciprocal axes of the conventional cell.", "The remaining notes are on the crystal's structure and ground state.", "Sm is calculated as trivalent, with its 4f electrons held in the core, so their moment and levels are left out. Its PAW file is pslibrary's, regenerated with an added f projector that was set by agreement with VASP.", "Sm's empty 4f level may really lie below the conduction band, and narrow the gap.", "The gap in r²SCAN is usually too narrow, unless a real 4f level lies inside it."], "values": {"refractive_index_at_long_wavelengths": 1.88, "electronic_permittivity": 3.53, "refractive_index_at_589_nm": 1.91, "refractive_index_at_589_nm_by_polarisation": {"at 43° from b": 1.85, "at 4° from a": 1.9, "at 50° from c": 1.99}, "birefringence_at_long_wavelengths": 0.128, "birefringence_at_589_nm": 0.137, "abbe_number": 38, "onset_of_direct_absorption_at_1_per_μm_eV": 5.4, "onset_above_band_gap_eV": 0.1, "onset_of_direct_absorption_at_10_per_μm_eV": 5.66, "direct_absorption_at_589_nm_per_μm": 0, "efficiency_of_an_ideal_solar_cell_0.5_μm_thick_by_direct_absorption_percent": 0.0}, "structure": {"cell": {"a": 6.991, "b": 7.946, "c": 9.102, "alpha": 69.93, "beta": 75.75, "gamma": 63.93}, "sites": [["Sm", "2i", 0.127, 0.3507, 0.3228], ["Sm", "2i", 0.2726, 0.6883, 0.8704], ["Se", "2i", 0.0475, 0.8243, 0.2543], ["Se", "2i", 0.3111, 0.2345, 0.9641], ["Se", "2i", 0.3705, 0.7812, 0.4879], ["O", "2i", 0.0388, 0.3333, 0.5935], ["O", "2i", 0.1087, 0.2182, 0.1074], ["O", "2i", 0.1399, 0.7895, 0.6146], ["O", "2i", 0.1736, 0.0196, 0.8364], ["O", "2i", 0.178, 0.6629, 0.1427], ["O", "2i", 0.1999, 0.4376, 0.8209], ["O", "2i", 0.3322, 0.0135, 0.4145], ["O", "2i", 0.4023, 0.3439, 0.0529], ["O", "2i", 0.469, 0.3148, 0.3609]], "relaxed_in": "r²SCAN", "starting_structure": "a calculated one from the Materials Project"}, "ground_state": {"method": "r²SCAN", "program": "our DFT code", "energy_above_hull_meV_per_atom": 0, "magnetic_order_without_4f_moments": "none"}, "notes_on_the_results": {"notes": ["Every transition is moved up by 0.98 eV, which makes the least direct gap 5.34 eV, as in HSE06. The band gap in HSE06 is 5.30 eV, and without phonons nothing is absorbed between the two.", "The transition across r²SCAN's least direct gap, at a point near k = (0.15, 0.62, 0.28), is weak: its Kane energy 2|p|²/m is 0.12 eV, as a mean over polarisations. The first transition at that point whose mean Kane energy is 1 eV or more lies 1.45 eV higher.", "Some polarisation reaches 1 per μm at 5.36 eV, and at 5.48 eV all of them do, a spread of 0.12 eV. The first polarisation lies at 49° from c and the last at 33° from a, 87° apart.", "Up to 12 eV, the mean ε₂, smoothed, has peaks of 3.7 at 7.4 eV, 4.1 at 9.0 eV and 4.1 at 10.5 eV.", "The onsets share the error of HSE06's gap. In our tests on crystals other than halides to which it gave 4 to 6 eV, HSE06 missed 14 measured band gaps by 0.4 eV on average, nearly always too narrow, and 28 edges of absorption by as much, either way."], "on_the_method": {"known_error": "We have no test with 4f electrons held in the core, and in our tests on 54 other crystals with direct gaps over 1.2 eV, it missed the refractive index measured below the gap by 3% on average."}}, "run_times": {"this_property": ["Our DFT code, HSE06 single point with band energies (28 atoms, 18 k-points, bands at 9 k-points): 7.2 min on 16 vCPUs (AMD EPYC).", "Our DFT code, r²SCAN single point with independent-particle optics, 2 runs (28 atoms, 48 k-points): 23 s (1 k-point for the optics, 70 empty bands) and 8.8 min (109 empty bands) on 16 vCPUs (AMD EPYC).", "Together these used 4.4 vCPU-hours."]}}